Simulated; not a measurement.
{"material": "amorphous Ta₀.₆Si₀.₄O₂.₃ on In₂AsP", "family": "amorphous insulators on silicon, germanium and other cubic channels", "design": {"channel": "In2AsP", "host": "Ta", "guest": "Si", "share": 0.4, "nitrogen": 0}, "what": "one periodic stack of amorphous Ta₀.₆Si₀.₄O₂.₃ and In₂AsP(001), with two interfaces", "formula": "In48Ta28As20O120P20Si19", "method": "A stack is periodic, with two abrupt interfaces on In₂AsP(001), and has no native oxide, interlayer, hydrogen or fixed charge. Both of the channel's faces end in In. The insulator has just enough extra anions to take the electrons of the faces' cut bonds. The channel is an unstrained, ordered cell of eight atoms, and not a random alloy. The insulator was melted and quenched between the faces by the learned potential PET-MAD, with every mass set to 25 u, under restraints that keep the channel whole, its back bonds free of anions, the anions apart and the film unpolarised. Then r²SCAN relaxed it for up to about eight steps at one k-point, with the channel's inner planes held, and lined up the two sides by the potentials at their atoms. The insulator's edges are medians over 6 cells of the glass alone, which PET-MAD quenched and r²SCAN relaxed. They are from PBE0 with 1/ε∞ of exact exchange, in one snapshot of PET-MAD's zero-point and 300 K vibrations. The channel's edges are HSE06's at r²SCAN's lattice, with the valence edge raised as spin–orbit coupling raises r²SCAN's. The code is our DFT code, but for the channel's lattice and spin–orbit shift and the glass's ε∞, which are VASP's.", "check_against_measurements": {"summary": "This method failed its check, against internal photoemission from one group on 12 channels and photoemission from seven groups on silicon. Between channels, a change in the insulator's conduction edge over the channel's valence edge was 0.68 eV off (root mean square), where 0.5 was allowed and predicting no change gives 0.70. A change of insulator was 0.69 eV off for electrons, against 0.64, and 0.87 for holes, against 0.92. Without silica, both were about twice as far off as predicting no change. Against internal photoemission, the conduction edges of insulators other than silica lay 0.5 eV too low on silicon, on average, and 0.5 eV too high on germanium. Barriers for holes were 0.7 eV too high on average, and Al₂O₃'s and HfO₂'s on silicon 0.9 to 2.3 eV too high. Nine of the alloy channels weren't compared, SiGe among them. The channel's gap, which the barrier for electrons subtracts, is unchecked, as are the density, the permittivity and the bonds.", "properties": {}}, "caveats": ["The potential feels no long-range field, and it sets where the ions near the interface end up, and so the interface's dipole. Melting eight pairs again in r²SCAN moved their mean barriers by up to 0.7 eV, and the standard errors leave that out.", "A stack has a gap if r²SCAN gives it over 0.3 eV at its one k-point. The others are averaged in, and the mean is unsound if they are the majority.", "By our own rule, a cell is partly crystallised if its cations' strongest Bragg peak is over half a perfect crystal's. Glassy ones have 0.15 to 0.4 of it, and some lie between.", "The hybrid's gaps of these glasses can miss those of real films by about 2 eV either way. Silica's is 9.9 eV against a measured 8.9 (Afanas'ev and Stesmans, 2000)."], "this_stack": {"electron_barrier_ev": 2.122, "hole_barrier_ev": 3.514, "r2scan_gap_at_one_k_point_ev": 1.484}, "mean_of_all_stacks": {"electron_barrier_ev": 2.544, "hole_barrier_ev": 3.091, "percent_with_a_gap": 100.0}, "partly_crystallised": false, "strongest_bragg_peak_of_the_cations": 0.203, "mean_atom_of_the_channel_faces": {"bonds_to_insulator_anions": 2.625, "bonds_to_insulator_cations": 0.438, "bonds_along_the_face": 0.125, "share_with_under_four_bonds": 0.0}, "largest_force_left_ev_angstrom": 0.085, "quench_ps": 13.8, "structure_from_learned_potential": {"lattice_angstrom": [[12.012, 0.0, 0.0], [0.0, 12.012, 0.0], [0.0, 0.0, 35.618]], "sites_fractional": [["In", 0.0052, 0.9985, 0.4128], ["In", 0.2381, 0.2359, 0.4078], ["In", 0.9493, 0.4851, 0.4377], ["In", 0.2687, 0.7814, 0.4283], ["In", 0.527, 0.9887, 0.42], ["In", 0.7539, 0.2266, 0.4232], ["In", 0.4879, 0.4621, 0.4175], ["In", 0.7441, 0.7934, 0.4301], ["P", 0.1199, 0.3888, 0.3798], ["As", 0.3885, 0.1139, 0.3788], ["P", 0.138, 0.8688, 0.3791], ["As", 0.3755, 0.6258, 0.382], ["P", 0.6373, 0.3656, 0.3805], ["As", 0.874, 0.1248, 0.3722], ["P", 0.6289, 0.8677, 0.3735], ["As", 0.8644, 0.6303, 0.3889], ["In", 0.0099, 0.2587, 0.3373], ["In", 0.248, 0.9994, 0.3361], ["In", 0.0025, 0.7412, 0.3405], ["In", 0.2461, 0.5035, 0.3379], ["In", 0.5077, 0.2504, 0.3367], ["In", 0.7444, 0.9981, 0.3348], ["In", 0.4992, 0.7425, 0.3366], ["In", 0.751, 0.5053, 0.3393], ["P", 0.125, 0.125, 0.2951], ["As", 0.375, 0.375, 0.2951], ["P", 0.125, 0.625, 0.2951], ["As", 0.375, 0.875, 0.2951], ["P", 0.625, 0.125, 0.2951], ["As", 0.875, 0.375, 0.2951], ["P", 0.625, 0.625, 0.2951], ["As", 0.875, 0.875, 0.2951], ["In", 0.004, 0.0, 0.2529], ["In", 0.246, 0.25, 0.2529], ["In", 0.004, 0.5, 0.2529], ["In", 0.246, 0.75, 0.2529], ["In", 0.504, 0.0, 0.2529], ["In", 0.746, 0.25, 0.2529], ["In", 0.504, 0.5, 0.2529], ["In", 0.746, 0.75, 0.2529], ["P", 0.125, 0.375, 0.2108], ["As", 0.375, 0.125, 0.2108], ["P", 0.125, 0.875, 0.2108], ["As", 0.375, 0.625, 0.2108], ["P", 0.625, 0.375, 0.2108], ["As", 0.875, 0.125, 0.2108], ["P", 0.625, 0.875, 0.2108], ["As", 0.875, 0.625, 0.2108], ["In", 0.004, 0.25, 0.1686], ["In", 0.246, 0.0, 0.1686], ["In", 0.004, 0.75, 0.1686], ["In", 0.246, 0.5, 0.1686], ["In", 0.504, 0.25, 0.1686], ["In", 0.746, 0.0, 0.1686], ["In", 0.504, 0.75, 0.1686], ["In", 0.746, 0.5, 0.1686], ["P", 0.125, 0.125, 0.1265], ["As", 0.375, 0.375, 0.1265], ["P", 0.125, 0.625, 0.1265], ["As", 0.375, 0.875, 0.1265], ["P", 0.625, 0.125, 0.1265], ["As", 0.875, 0.375, 0.1265], ["P", 0.625, 0.625, 0.1265], ["As", 0.875, 0.875, 0.1265], ["In", 0.9938, 0.0158, 0.0835], ["In", 0.2411, 0.2474, 0.0839], ["In", 0.9995, 0.5058, 0.0852], ["In", 0.2339, 0.7607, 0.0844], ["In", 0.4947, 0.0133, 0.0842], ["In", 0.7428, 0.2499, 0.0821], ["In", 0.5063, 0.4988, 0.0866], ["In", 0.7425, 0.7509, 0.0854], ["P", 0.1141, 0.3756, 0.0443], ["As", 0.3718, 0.1385, 0.0389], ["P", 0.1227, 0.8997, 0.0429], ["As", 0.3764, 0.6297, 0.0507], ["P", 0.6129, 0.3772, 0.0407], ["As", 0.879, 0.1445, 0.0358], ["P", 0.6152, 0.875, 0.0475], ["As", 0.8747, 0.6343, 0.0405], ["In", 0.9949, 0.3124, 0.9874], ["In", 0.2853, 0.9774, 0.9959], ["In", 0.9919, 0.7855, 0.003], ["In", 0.2651, 0.4874, 0.0119], ["In", 0.4876, 0.2752, 0.99], ["In", 0.7464, 0.9923, 0.0091], ["In", 0.4727, 0.7744, 0.0044], ["In", 0.7433, 0.5007, 0.0039], ["O", 0.7111, 0.8557, 0.5459], ["O", 0.7162, 0.4183, 0.8787], ["O", 0.7192, 0.2676, 0.609], ["O", 0.5807, 0.9309, 0.7603], ["Si", 0.6366, 0.5714, 0.7518], ["O", 0.8661, 0.5836, 0.6792], ["O", 0.8897, 0.4911, 0.8444], ["O", 0.5948, 0.9478, 0.675], ["Ta", 0.7837, 0.4124, 0.6139], ["O", 0.3612, 0.4812, 0.8939], ["O", 0.3986, 0.953, 0.7045], ["O", 0.4201, 0.1443, 0.4916], ["O", 0.9438, 0.4402, 0.6213], ["Si", 0.2011, 0.5412, 0.707], ["O", 0.0123, 0.6935, 0.8434], ["Ta", 0.3151, 0.8106, 0.7075], ["Ta", 0.1338, 0.9934, 0.6641], ["O", 0.1132, 0.8292, 0.8872], ["O", 0.6952, 0.7267, 0.6612], ["O", 0.0163, 0.0312, 0.6971], ["O", 0.368, 0.1536, 0.865], ["Si", 0.4929, 0.0325, 0.6876], ["O", 0.2945, 0.1134, 0.5973], ["O", 0.2583, 0.5842, 0.9605], ["O", 0.2544, 0.6858, 0.4757], ["O", 0.5897, 0.0659, 0.8399], ["O", 0.3882, 0.7702, 0.7546], ["O", 0.5236, 0.4993, 0.7563], ["O", 0.5339, 0.6348, 0.8973], ["Ta", 0.2533, 0.9674, 0.7879], ["O", 0.288, 0.7703, 0.9237], ["O", 0.3812, 0.5529, 0.5287], ["Ta", 0.788, 0.1269, 0.6083], ["O", 0.9687, 0.9139, 0.8378], ["O", 0.7171, 0.2792, 0.4818], ["O", 0.2626, 0.4618, 0.6766], ["O", 0.3083, 0.1138, 0.7706], ["O", 0.4546, 0.9306, 0.9741], ["O", 0.0966, 0.7325, 0.9624], ["O", 0.8273, 0.487, 0.4814], ["O", 0.0954, 0.1072, 0.8848], ["O", 0.4711, 0.7075, 0.4854], ["O", 0.0683, 0.4113, 0.4725], ["O", 0.8753, 0.1222, 0.6507], ["Ta", 0.7181, 0.5195, 0.8369], ["Si", 0.3028, 0.2071, 0.5027], ["O", 0.6849, 0.7399, 0.9247], ["O", 0.6014, 0.5079, 0.5018], ["O", 0.5697, 0.3173, 0.5309], ["O", 0.6707, 0.9569, 0.9556], ["O", 0.4664, 0.8561, 0.8785], ["O", 0.0038, 0.1952, 0.9455], ["O", 0.4549, 0.3843, 0.6974], ["Ta", 0.7327, 0.3604, 0.9271], ["O", 0.8363, 0.9482, 0.4333], ["Si", 0.5089, 0.3767, 0.7387], ["O", 0.8584, 0.9983, 0.5057], ["Ta", 0.2408, 0.1279, 0.9007], ["O", 0.5694, 0.1201, 0.9835], ["O", 0.2368, 0.2856, 0.9078], ["O", 0.6161, 0.1239, 0.4463], ["Si", 0.2311, 0.4481, 0.7899], ["Si", 0.895, 0.905, 0.4736], ["O", 0.9122, 0.3006, 0.4392], ["O", 0.2404, 0.1025, 0.6684], ["O", 0.0962, 0.0049, 0.6156], ["O", 0.0264, 0.9237, 0.4652], ["O", 0.9219, 0.1458, 0.8448], ["O", 0.1156, 0.0415, 0.7995], ["O", 0.5434, 0.1291, 0.7137], ["Ta", 0.4182, 0.5598, 0.8536], ["O", 0.6937, 0.526, 0.9448], ["O", 0.7274, 0.527, 0.7824], ["O", 0.3961, 0.8904, 0.4512], ["O", 0.6812, 0.021, 0.6032], ["O", 0.2408, 0.669, 0.7037], ["Ta", 0.7233, 0.4184, 0.5095], ["Si", 0.9438, 0.0723, 0.5295], ["O", 0.3457, 0.3809, 0.9704], ["Ta", 0.5123, 0.7993, 0.7849], ["O", 0.1124, 0.488, 0.808], ["O", 0.7184, 0.6628, 0.8529], ["O", 0.6712, 0.5593, 0.7081], ["O", 0.8376, 0.3824, 0.9696], ["O", 0.8509, 0.8611, 0.9773], ["O", 0.8136, 0.2352, 0.9086], ["O", 0.7007, 0.5352, 0.6313], ["O", 0.4917, 0.3332, 0.4636], ["O", 0.3406, 0.3203, 0.5249], ["O", 0.0446, 0.0018, 0.5449], ["O", 0.0699, 0.5169, 0.6984], ["O", 0.6624, 0.1462, 0.775], ["Ta", 0.1913, 0.0227, 0.5661], ["O", 0.8441, 0.7812, 0.4776], ["Ta", 0.959, 0.0481, 0.8074], ["Si", 0.2289, 0.7183, 0.9604], ["Si", 0.7339, 0.6001, 0.671], ["O", 0.2772, 0.2715, 0.7168], ["O", 0.4881, 0.8968, 0.5229], ["Si", 0.3335, 0.1489, 0.6376], ["O", 0.8021, 0.3774, 0.668], ["O", 0.9016, 0.7935, 0.8974], ["O", 0.508, 0.0498, 0.9137], ["O", 0.3943, 0.5122, 0.4639], ["O", 0.8794, 0.0076, 0.9169], ["O", 0.5457, 0.6488, 0.9747], ["Si", 0.3115, 0.2429, 0.7603], ["Ta", 0.2648, 0.8181, 0.8736], ["O", 0.1194, 0.5003, 0.8897], ["O", 0.6312, 0.3216, 0.7338], ["O", 0.8761, 0.126, 0.5659], ["O", 0.9811, 0.2975, 0.6983], ["Ta", 0.6638, 0.0036, 0.7977], ["O", 0.4419, 0.7582, 0.6732], ["Ta", 0.4542, 0.4194, 0.5083], ["O", 0.2283, 0.1219, 0.5254], ["O", 0.5403, 0.8468, 0.6017], ["Si", 0.4888, 0.8398, 0.4818], ["O", 0.498, 0.7037, 0.8282], ["O", 0.2923, 0.791, 0.9938], ["Ta", 0.2404, 0.429, 0.9295], ["O", 0.4502, 0.0909, 0.6493], ["O", 0.5996, 0.3146, 0.9443], ["Ta", 0.0344, 0.5408, 0.8492], ["O", 0.7786, 0.4305, 0.5606], ["O", 0.633, 0.8531, 0.8217], ["O", 0.3076, 0.6745, 0.8569], ["Ta", 0.6018, 0.939, 0.558], ["Si", 0.6088, 0.6302, 0.9363], ["O", 0.7631, 0.1592, 0.7108], ["Ta", 0.5728, 0.1886, 0.4942], ["Si", 0.9971, 0.8126, 0.8656], ["Ta", 0.9409, 0.1404, 0.9026], ["O", 0.2064, 0.8591, 0.6694], ["O", 0.9424, 0.134, 0.7588], ["O", 0.6044, 0.8706, 0.4605], ["O", 0.2943, 0.9759, 0.8812], ["O", 0.338, 0.2813, 0.6449], ["O", 0.2201, 0.8991, 0.7427], ["O", 0.9858, 0.1849, 0.5071], ["O", 0.2161, 0.8519, 0.8216], ["Ta", 0.0443, 0.2601, 0.4655], ["O", 0.228, 0.3138, 0.7875], ["O", 0.4084, 0.946, 0.8119], ["Ta", 0.4546, 0.0231, 0.8636], ["O", 0.26, 0.8983, 0.5606], ["O", 0.3344, 0.4901, 0.8151], ["O", 0.4346, 0.2987, 0.7659], ["Si", 0.5462, 0.0168, 0.9559], ["O", 0.115, 0.4108, 0.959], ["Si", 0.3647, 0.6249, 0.4899], ["Ta", 0.6039, 0.778, 0.8706], ["Ta", 0.7931, 0.8722, 0.9258], ["O", 0.5622, 0.4973, 0.8368], ["O", 0.2256, 0.2514, 0.4679], ["Ta", 0.5681, 0.8141, 0.6507], ["Ta", 0.946, 0.4437, 0.6747], ["Si", 0.3317, 0.3488, 0.6838], ["O", 0.6194, 0.0847, 0.5299], ["O", 0.8165, 0.983, 0.7928], ["O", 0.2526, 0.0768, 0.9489], ["O", 0.2361, 0.502, 0.7488], ["O", 0.609, 0.7013, 0.7592], ["O", 0.6952, 0.9028, 0.8844], ["Si", 0.6496, 0.1892, 0.7328], ["O", 0.0872, 0.1537, 0.427], ["Ta", 0.9192, 0.1561, 0.7071]]}, "structure_after_r2scan": {"lattice_angstrom": [[12.012, 0.0, 0.0], [0.0, 12.012, 0.0], [0.0, 0.0, 35.618]], "sites_fractional": [["In", 0.0068, 0.0003, 0.4119], ["In", 0.2376, 0.2413, 0.4072], ["In", 0.9468, 0.4855, 0.438], ["In", 0.2656, 0.7807, 0.4286], ["In", 0.5247, 0.9884, 0.4196], ["In", 0.7532, 0.2266, 0.4223], ["In", 0.4859, 0.4631, 0.4167], ["In", 0.7444, 0.7967, 0.4302], ["P", 0.1187, 0.3927, 0.3795], ["As", 0.387, 0.1163, 0.3793], ["P", 0.1379, 0.8679, 0.3787], ["As", 0.3754, 0.6275, 0.3825], ["P", 0.6374, 0.3671, 0.3805], ["As", 0.875, 0.1258, 0.3722], ["P", 0.6295, 0.8684, 0.3734], ["As", 0.8638, 0.6307, 0.3893], ["In", 0.0107, 0.2597, 0.3371], ["In", 0.2487, 0.0002, 0.3362], ["In", 0.0013, 0.741, 0.3403], ["In", 0.2473, 0.5048, 0.3378], ["In", 0.5079, 0.251, 0.3368], ["In", 0.7451, 0.9995, 0.3348], ["In", 0.4996, 0.7433, 0.3366], ["In", 0.7518, 0.5059, 0.3392], ["P", 0.125, 0.125, 0.2951], ["As", 0.375, 0.375, 0.2951], ["P", 0.125, 0.625, 0.2951], ["As", 0.375, 0.875, 0.2951], ["P", 0.625, 0.125, 0.2951], ["As", 0.875, 0.375, 0.2951], ["P", 0.625, 0.625, 0.2951], ["As", 0.875, 0.875, 0.2951], ["In", 0.004, 0.0, 0.2529], ["In", 0.246, 0.25, 0.2529], ["In", 0.004, 0.5, 0.2529], ["In", 0.246, 0.75, 0.2529], ["In", 0.504, 0.0, 0.2529], ["In", 0.746, 0.25, 0.2529], ["In", 0.504, 0.5, 0.2529], ["In", 0.746, 0.75, 0.2529], ["P", 0.125, 0.375, 0.2108], ["As", 0.375, 0.125, 0.2108], ["P", 0.125, 0.875, 0.2108], ["As", 0.375, 0.625, 0.2108], ["P", 0.625, 0.375, 0.2108], ["As", 0.875, 0.125, 0.2108], ["P", 0.625, 0.875, 0.2108], ["As", 0.875, 0.625, 0.2108], ["In", 0.004, 0.25, 0.1686], ["In", 0.246, 0.0, 0.1686], ["In", 0.004, 0.75, 0.1686], ["In", 0.246, 0.5, 0.1686], ["In", 0.504, 0.25, 0.1686], ["In", 0.746, 0.0, 0.1686], ["In", 0.504, 0.75, 0.1686], ["In", 0.746, 0.5, 0.1686], ["P", 0.125, 0.125, 0.1265], ["As", 0.375, 0.375, 0.1265], ["P", 0.125, 0.625, 0.1265], ["As", 0.375, 0.875, 0.1265], ["P", 0.625, 0.125, 0.1265], ["As", 0.875, 0.375, 0.1265], ["P", 0.625, 0.625, 0.1265], ["As", 0.875, 0.875, 0.1265], ["In", 0.9966, 0.012, 0.0832], ["In", 0.2458, 0.2442, 0.0842], ["In", 0.0027, 0.5024, 0.0851], ["In", 0.2375, 0.7559, 0.0847], ["In", 0.4996, 0.0083, 0.0843], ["In", 0.7475, 0.2459, 0.0823], ["In", 0.5087, 0.4965, 0.0867], ["In", 0.7471, 0.7471, 0.0854], ["P", 0.1197, 0.3725, 0.0442], ["As", 0.3755, 0.1322, 0.0385], ["P", 0.1268, 0.894, 0.0428], ["As", 0.3792, 0.6258, 0.0499], ["P", 0.6166, 0.3728, 0.041], ["As", 0.8837, 0.1413, 0.0349], ["P", 0.6192, 0.8697, 0.047], ["As", 0.8799, 0.6303, 0.0398], ["In", 0.0017, 0.3064, 0.9879], ["In", 0.288, 0.9691, 0.9968], ["In", 0.9998, 0.7775, 0.0018], ["In", 0.2711, 0.4819, 0.0106], ["In", 0.4986, 0.2626, 0.9913], ["In", 0.7422, 0.9968, 0.0087], ["In", 0.4759, 0.7691, 0.0042], ["In", 0.7482, 0.4952, 0.0045], ["O", 0.711, 0.8471, 0.5393], ["O", 0.7289, 0.4185, 0.881], ["O", 0.7293, 0.2512, 0.6111], ["O", 0.5875, 0.9176, 0.7602], ["Si", 0.6665, 0.547, 0.7489], ["O", 0.8896, 0.5733, 0.6718], ["O", 0.9019, 0.4788, 0.8423], ["O", 0.6076, 0.936, 0.6704], ["Ta", 0.7978, 0.3934, 0.6127], ["O", 0.3675, 0.4672, 0.8914], ["O", 0.414, 0.9474, 0.7018], ["O", 0.4208, 0.1441, 0.4891], ["O", 0.9593, 0.4129, 0.6186], ["Si", 0.2178, 0.5375, 0.7035], ["O", 0.0201, 0.6858, 0.8427], ["Ta", 0.3315, 0.8052, 0.7068], ["Ta", 0.152, 0.9889, 0.6623], ["O", 0.1325, 0.8261, 0.8816], ["O", 0.707, 0.7089, 0.6601], ["O", 0.0356, 0.0212, 0.6962], ["O", 0.3753, 0.1609, 0.8707], ["Si", 0.5078, 0.0232, 0.6829], ["O", 0.3056, 0.1077, 0.594], ["O", 0.2627, 0.5787, 0.9591], ["O", 0.2493, 0.6837, 0.4758], ["O", 0.6049, 0.0595, 0.8429], ["O", 0.4197, 0.7554, 0.7502], ["O", 0.544, 0.491, 0.7517], ["O", 0.5417, 0.6274, 0.8951], ["Ta", 0.2664, 0.9751, 0.7869], ["O", 0.298, 0.7624, 0.9222], ["O", 0.378, 0.552, 0.5284], ["Ta", 0.7981, 0.1103, 0.6088], ["O", 0.9771, 0.9044, 0.8357], ["O", 0.7175, 0.2759, 0.4812], ["O", 0.2857, 0.4681, 0.6716], ["O", 0.3024, 0.1136, 0.7593], ["O", 0.4582, 0.926, 0.9744], ["O", 0.1025, 0.7296, 0.9596], ["O", 0.8219, 0.4827, 0.4807], ["O", 0.0994, 0.0922, 0.8862], ["O", 0.4665, 0.7046, 0.4838], ["O", 0.0679, 0.4125, 0.4722], ["O", 0.883, 0.1019, 0.6519], ["Ta", 0.7306, 0.5068, 0.8366], ["Si", 0.3052, 0.2074, 0.5014], ["O", 0.6962, 0.7268, 0.9221], ["O", 0.6009, 0.5073, 0.506], ["O", 0.5715, 0.3121, 0.5301], ["O", 0.6756, 0.9399, 0.9547], ["O", 0.4724, 0.8521, 0.8722], ["O", 0.0084, 0.1869, 0.9463], ["O", 0.4733, 0.3792, 0.6922], ["Ta", 0.7381, 0.3523, 0.9285], ["O", 0.8376, 0.9496, 0.4336], ["Si", 0.5224, 0.3686, 0.7342], ["O", 0.8628, 0.9962, 0.5062], ["Ta", 0.2431, 0.121, 0.9031], ["O", 0.5888, 0.1048, 0.9855], ["O", 0.23, 0.2788, 0.9082], ["O", 0.6158, 0.1231, 0.4453], ["Si", 0.2431, 0.4461, 0.7864], ["Si", 0.8992, 0.9053, 0.4732], ["O", 0.912, 0.3004, 0.439], ["O", 0.2558, 0.1015, 0.6655], ["O", 0.1119, 0.9987, 0.6139], ["O", 0.0298, 0.9273, 0.4645], ["O", 0.9334, 0.1431, 0.8447], ["O", 0.1275, 0.0361, 0.8014], ["O", 0.5606, 0.1202, 0.708], ["Ta", 0.4295, 0.5458, 0.8524], ["O", 0.6934, 0.5168, 0.946], ["O", 0.7465, 0.5002, 0.7817], ["O", 0.3938, 0.889, 0.4506], ["O", 0.6929, 0.0053, 0.6001], ["O", 0.2503, 0.6676, 0.7018], ["Ta", 0.7219, 0.4128, 0.5101], ["Si", 0.9503, 0.0703, 0.529], ["O", 0.3474, 0.374, 0.9691], ["Ta", 0.5494, 0.7697, 0.7787], ["O", 0.1261, 0.4887, 0.8044], ["O", 0.727, 0.6531, 0.8497], ["O", 0.7066, 0.5336, 0.706], ["O", 0.8416, 0.3758, 0.9703], ["O", 0.8587, 0.8497, 0.9757], ["O", 0.822, 0.2325, 0.9078], ["O", 0.7152, 0.5174, 0.6293], ["O", 0.4945, 0.3372, 0.4633], ["O", 0.3445, 0.3172, 0.525], ["O", 0.0518, 0.9982, 0.5436], ["O", 0.0887, 0.5042, 0.6953], ["O", 0.6543, 0.1359, 0.7736], ["Ta", 0.1997, 0.0168, 0.5637], ["O", 0.8511, 0.7803, 0.4762], ["Ta", 0.9682, 0.0426, 0.8083], ["Si", 0.2348, 0.713, 0.9586], ["Si", 0.7552, 0.5844, 0.6677], ["O", 0.285, 0.2803, 0.7102], ["O", 0.4853, 0.8927, 0.5221], ["Si", 0.3474, 0.1449, 0.634], ["O", 0.8199, 0.368, 0.6682], ["O", 0.9171, 0.7923, 0.897], ["O", 0.517, 0.0452, 0.9154], ["O", 0.3907, 0.5101, 0.464], ["O", 0.8776, 0.0037, 0.917], ["O", 0.5456, 0.6489, 0.9718], ["Si", 0.3158, 0.2439, 0.7532], ["Ta", 0.2889, 0.8131, 0.872], ["O", 0.1279, 0.4916, 0.8873], ["O", 0.6436, 0.3106, 0.7309], ["O", 0.8877, 0.1212, 0.5669], ["O", 0.9988, 0.2814, 0.696], ["Ta", 0.6661, 0.9985, 0.799], ["O", 0.4548, 0.7508, 0.6707], ["Ta", 0.4552, 0.4202, 0.5081], ["O", 0.2308, 0.1204, 0.5237], ["O", 0.5526, 0.831, 0.5988], ["Si", 0.486, 0.8368, 0.4808], ["O", 0.5153, 0.688, 0.8233], ["O", 0.2955, 0.7852, 0.9923], ["Ta", 0.2432, 0.4221, 0.9291], ["O", 0.4634, 0.0835, 0.645], ["O", 0.6056, 0.3004, 0.9447], ["Ta", 0.045, 0.5331, 0.8467], ["O", 0.7859, 0.4142, 0.5601], ["O", 0.6447, 0.8411, 0.8192], ["O", 0.327, 0.6667, 0.856], ["Ta", 0.6058, 0.9292, 0.5553], ["Si", 0.6141, 0.6233, 0.9351], ["O", 0.7795, 0.1482, 0.7131], ["Ta", 0.574, 0.1848, 0.4937], ["Si", 0.0113, 0.806, 0.8644], ["Ta", 0.9463, 0.1335, 0.9032], ["O", 0.2277, 0.857, 0.6673], ["O", 0.9594, 0.1205, 0.7585], ["O", 0.6018, 0.8678, 0.4598], ["O", 0.3068, 0.9746, 0.8838], ["O", 0.3549, 0.2786, 0.6397], ["O", 0.2437, 0.8885, 0.7431], ["O", 0.9886, 0.1833, 0.5066], ["O", 0.2545, 0.8505, 0.8195], ["Ta", 0.0444, 0.2611, 0.4648], ["O", 0.2359, 0.312, 0.7821], ["O", 0.4071, 0.9988, 0.8132], ["Ta", 0.4595, 0.0322, 0.8647], ["O", 0.2667, 0.892, 0.5567], ["O", 0.3475, 0.4821, 0.8122], ["O", 0.4417, 0.2927, 0.7599], ["Si", 0.5546, 0.0059, 0.9566], ["O", 0.1166, 0.4087, 0.9583], ["Si", 0.3598, 0.6228, 0.4896], ["Ta", 0.6128, 0.7684, 0.8684], ["Ta", 0.8021, 0.8617, 0.9257], ["O", 0.5745, 0.4828, 0.8359], ["O", 0.228, 0.2544, 0.4672], ["Ta", 0.582, 0.7991, 0.6478], ["Ta", 0.9649, 0.4289, 0.6715], ["Si", 0.3487, 0.3512, 0.6778], ["O", 0.6186, 0.0779, 0.5286], ["O", 0.819, 0.9876, 0.7949], ["O", 0.2543, 0.0744, 0.9515], ["O", 0.2559, 0.4998, 0.7452], ["O", 0.6533, 0.6815, 0.7544], ["O", 0.7031, 0.8899, 0.8826], ["Si", 0.6604, 0.1779, 0.731], ["O", 0.0886, 0.1568, 0.4262], ["Ta", 0.9353, 0.1426, 0.7067]]}, "definitions": "The barrier for holes is the channel's valence edge less the insulator's, and that for electrons is the insulator's conduction edge less the channel's. By our own rule, the glass's valence edge passes over one filled level for every 20 anions, which in oxides usually puts it 0.2 to 0.7 eV under the highest, and with nitrogen can put it further. Its conduction edge passes over up to as many empty levels that are spread over fewer than ten atoms.", "run_times": ["r²SCAN and HSE06 on the channel's crystal in our DFT code (8 atoms): 118 s on 16 vCPUs (AMD EPYC).", "melt, quench and vibrations of the glass with PET-MAD, 6 runs (99 atoms): 1,942 to 2,043 s each on 4 vCPUs (AMD EPYC).", "r²SCAN relaxation of the glass in our DFT code, 6 runs (99 atoms): 217 to 488 s each on 16 vCPUs (AMD EPYC, Intel Xeon).", "levels of the glass in our DFT code, once with HSE06 and twice with dielectric-dependent PBE0, 6 runs (99 atoms): 219 to 528 s each on 16 vCPUs (AMD EPYC, Intel Xeon).", "melt and quench of the insulator on the channel with PET-MAD, 10 runs (255 atoms): 766 to 1,363 s each on 16 vCPUs (AMD EPYC, Intel Xeon).", "r²SCAN relaxation of the stack in our DFT code, 10 runs (255 atoms): 308 to 618 s each on 16 vCPUs (AMD EPYC, Intel Xeon)."]}